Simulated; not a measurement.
{"step": "RuO4* → RuO3* + O*", "face": "RuAl(110)", "about": "Part of a network of reactions for the thermal atomic layer deposition of RuAl on itself. The slab was cut from the crystal at rev-vdW-DF2's lattice (a = 2.993 Å), and is 6.3 Å thick, with its lowest 50% of atoms held and Al and Ru outermost. In rev-vdW-DF2 its surface energy is 42% above that of the lowest face that was tried, (100), at chemical potentials midway between those of the film's equilibria with its two neighbouring solids. In rev-vdW-DF2's tests of this slab with Cl, CO and an adatom, a finer k-mesh than the energies' moved an energy of adsorption by up to 0.007 eV (0.4%), a wider cell (where the site was the same) by 0.01 eV (0.6%), and more held layers by 0.05 eV (2.7%), where the percentages are of those energies' mean size. The clean slab has no moment in rev-vdW-DF2, but r²SCAN+rVV10 has a magnetic state that is 1 meV an atom lower, which isn't used.", "method": "Plane-wave PAW DFT in our DFT code. rev-vdW-DF2 made the structures and vibrations, from starts that learned potentials proposed, and r²SCAN+rVV10, optB88-vdW and RPBE are single points on those structures. optB88-vdW is close kin to rev-vdW-DF2, so their agreement shows little, and RPBE has no dispersion, so it binds large fragments too weakly. A star marks what is adsorbed. Each fragment is alone in its cell on a clean face, where a film that grows is crowded and rough. Energies are electronic, with no zero-point energy unless they say so. The slab is Al32Ru32, with its lowest 32 atoms held, in a cell of 1.01 nm² by 22.5 Å, with a dipole correction. Its k-mesh is 2×2 shifted for structures and 3×3 for energies, which are extrapolated from a Gaussian smearing of 0.2 eV. Each energy had a search for lower electronic states. rev-vdW-DF2's also tested for a magnet, and the other methods have spin only where it found one. Wavenumbers are with the slab held still, so by the reduced mass the stretch of a bond to one of its atoms is too low, by up to about half where that atom is much the lighter. Reactants and products are each at their lowest found, and apart, from runs that aren't among those timed here. For a metal complex that any cycle doses, a whole silane, H2, O2, O3 and N2O, that is only among the forms in which it lands from the gas. Free molecules and solids were relaxed in rev-vdW-DF2 too, in cells and meshes of their own, and each method has one cutoff for them and the slab. Atoms count as bonded within 1.22 times the sum of their covalent radii plus 0.1 Å, and hollows of different stacking aren't told apart.", "search": "The learned potential PET-MAD began 18 scans and 40 guesses with the bonds half made, and refined the lowest, which it also tried at 24 other places. Another learned potential climbed from 32 copies of the lowest tops. DFT tried 2 of the lowest paths, and a lower one may exist. Moves between sites and conformers are taken to be faster than the step. One calculator jumped between all these structures, which is the likely cause of any warning on its trajectory's energy.", "known_errors": ["Against 15 barriers of small molecules on Ru, Rh, Ir and NiAl, derived from measurements (three are those of functionals that match molecular beams, one of them RPBE), the mean absolute error was 0.41 eV (46% of the mean size) in rev-vdW-DF2, 0.50 (55%) in r²SCAN+rVV10, 0.35 (39%) in optB88-vdW and 0.16 (18%) in RPBE. On average rev-vdW-DF2 put the 7 from the gas 0.56 eV (77%) too low, the 5 splittings on the surface 0.29 eV (31%) too low and the 3 recombinations 0.28 eV (22%) too high. In rev-vdW-DF2, 29 differences between them of over 0.2 eV (0.87 on average) were 58% off, and 86% had the right sign. So rev-vdW-DF2 missed our pass mark (0.2 eV and 25%, with differences under 50% off and 85% right in sign). RPBE met it. Trends between faces are barely tested. No measured case had a halogen, a precursor or a large ligand, or was on Mo or a silicide.", "In all 26 whole reactions that were checked against tabulated enthalpies (of metal halides, carbonyls and RuO₄), all four methods put the way from the gaseous precursor to the film too far uphill, by a mean 1.6 to 1.9 eV a molecule (47% to 57% of the mean size). Their spread doesn't show this error, and how it's shared among the steps is unknown.", "A random 162 steps were searched again on PET-MAD alone, about three times as hard and from another seed. In rev-vdW-DF2 its top was over 0.1 eV lower (about 14% of a typical barrier) in 24, and that much higher in 11. Only 10 of the lower ones were converged saddles that lead to the products, and those were at most 0.5 eV lower.", "As a test of the program alone, VASP made r²SCAN+rVV10 single points on the same structures for 1099 steps of smaller fragments without spin. Its barriers differed from our DFT code's by a mean 0.004 eV (0.6% of their mean size), and by at most 0.03."], "outcome": "The top is a saddle that was converged on DFT's forces, with a negative curvature along its mode. DFT relaxations from its two sides gave the structures before and after it. Those could stop at 0.05 eV/Å, so either may be a shelf and no true minimum.", "top_above_the_reactants_eV": {"rev-vdW-DF2": 0.34, "r²SCAN+rVV10": 0.35, "optB88-vdW": 0.3, "RPBE": 0.25, "range": "0.10 eV, 32% of their mean size (0.05 eV without RPBE)"}, "top_above_the_free_molecule_eV": {"rev-vdW-DF2": -6.02, "r²SCAN+rVV10": -6.7, "optB88-vdW": -6.35, "RPBE": -3.86, "range": "2.84 eV, 50% of their mean size (0.68 eV without RPBE)", "signs": "agree"}, "reaction_energy_eV": {"rev-vdW-DF2": -0.13, "r²SCAN+rVV10": -0.18, "optB88-vdW": 0.01, "RPBE": -0.53, "range": "0.54 eV, 254% of their mean size (0.19 eV without RPBE)", "signs": "too near zero to tell"}, "rates": {"about": "By transition-state theory, at kT/h over the highest in free energy of the top and the two sides, with no tunnelling, diffusion or count of equivalent paths. Where two fragments meet, a constant is per site, and is to be multiplied by both coverages. The adsorbate's atoms vibrate harmonically on a rigid slab, with imaginary modes and those under 50 cm⁻¹ raised to that, which understates the entropy of what is loosely bound.", "°C": [200, 300, 400], "forward": {"rev-vdW-DF2_zero_point_change_to_the_top_eV": -0.03, "rev-vdW-DF2_prefactor_over_the_top_at_300_°C_per_s": "2.5e+13", "log10_rate_constant_per_s": {"rev-vdW-DF2": [10.1, 10.7, 11.2], "r²SCAN+rVV10": [9.9, 10.6, 11.0], "optB88-vdW": [10.4, 11.0, 11.4], "RPBE": [11.0, 11.4, 11.8], "range": [1.1, 0.8, 0.8], "range_without_RPBE": [0.5, 0.4, 0.4]}}, "backward": {"rev-vdW-DF2_zero_point_change_to_the_top_eV": -0.04, "rev-vdW-DF2_prefactor_over_the_top_at_300_°C_per_s": "6.3e+12", "log10_rate_constant_per_s": {"rev-vdW-DF2": [8.3, 9.1, 9.7], "r²SCAN+rVV10": [7.5, 8.5, 9.1], "optB88-vdW": [10.1, 10.6, 10.9], "RPBE": [4.8, 6.3, 7.3], "range": [5.3, 4.3, 3.6], "range_without_RPBE": [2.6, 2.1, 1.8]}}, "from_the_gas": {"about": "Of an ideal gas that is trapped at every collision, and then either leaves or takes this step, on 15 sites a nm².", "collisions_per_site_and_s_at_10_Pa": [6300.0, 5700.0, 5300.0], "log10_chance_per_collision": {"rev-vdW-DF2": [0.0, 0.0, 0.0], "r²SCAN+rVV10": [0.0, 0.0, 0.0], "optB88-vdW": [0.0, 0.0, 0.0], "RPBE": [0.0, 0.0, 0.0], "range": [0.0, 0.0, 0.0], "range_without_RPBE": [0.0, 0.0, 0.0]}}}, "in_rev-vdW-DF2": {"apart": {"RuO4*": "Ru to 2 Al and 2 Ru; O to 2 Al and 1 Ru (×4)", "RuO3*": "Ru to 2 Al and 2 Ru; O to 2 Al and 1 Ru (×2)", "O*": "O to 1 Al and 2 Ru"}, "along_the_path": {"before": {"eV_against_the_top_on_the_structures_mesh": -0.33, "parting_Ru1–O5_Å": 2.15, "bonded": "Ru to 2 Al and 2 Ru; O to 2 Al and 1 Ru (×4)"}, "top": {"eV_against_the_top_on_the_structures_mesh": 0.0, "parting_Ru1–O5_Å": 2.59, "bonded": "Ru to 2 Al and 2 Ru; O to 2 Al and 1 Ru (×3); O to 2 Al"}, "after": {"eV_against_the_top_on_the_structures_mesh": -0.54, "parting_Ru1–O5_Å": 3.23, "bonded": "Ru to 2 Al and 2 Ru; O to 2 Al and 1 Ru (×3); O to 2 Al"}}, "at_the_top": {"bonds_to_the_slab_Å": {"Ru1–Ru(s)": [2.41, 2.42], "Ru1–Al(s)": [2.79, 2.79], "O2–Al(s)": [1.85, 1.86], "O2–Ru(s)": [2.34], "O3–Al(s)": [1.87, 1.9], "O3–Ru(s)": [2.34], "O4–Al(s)": [1.88, 1.89], "O4–Ru(s)": [2.34], "O5–Al(s)": [1.84, 1.84]}, "own_bonds_Å": {"Ru1–O3": 2.14, "Ru1–O4": 2.14}, "bader_charge_e": -5.01, "bader_charges_e": {"Ru1": 0.66, "O2": -1.41, "O3": -1.42, "O4": -1.42, "O5": -1.43}, "work_function_eV": {"clean": 4.91, "with_it": 4.93}, "d_band_centre_of_the_bonded_atoms_when_clean_eV": -0.83, "moment_of_the_cell_μB": 1.02, "largest_move_of_a_slab_atom_Å": 0.36, "wavenumbers_cm-1": "192i 80 108 136 179 268 300 388 390 405 412 423 430 477 498", "structure_Å": "Ru1 0.00 0.00 1.70; O2 2.41 0.06 1.23; O3 -0.60 2.03 1.38; O4 0.58 -2.04 1.38; O5 -2.55 -0.01 1.21; Al(s) 1.90 -1.40 0.21; Al(s) -1.91 1.39 0.21; Ru(s) 0.93 1.20 -0.18; Ru(s) -0.96 -1.20 -0.17; Al(s) 3.46 1.16 0.16; Al(s) -0.13 3.50 0.28; Al(s) 0.09 -3.51 0.29; Al(s) -3.48 -1.22 0.17"}}, "notes": ["Past the top further bonds part, to give RuO2* + 2 O*, so the path doesn't end at the equation's products, and any backward rate follows only from detailed balance."], "doubts": ["Some of these results are doubtful; see the notes after them."], "notes_on_the_results": {"doubts": ["The top has a moment, but r²SCAN+rVV10 would make the whole slab a magnet. So that method ran without spin, and its energy includes rev-vdW-DF2's change with spin, of -0.01 eV.", "On PET-MAD the molecule broke as it landed in 46 of 112 tries, so it probably also has a faster way to split than this one."]}, "run_times": ["a search for a fragment's poses with the learned potential PET-MAD (69 atoms): 732 s on 16 vCPUs (AMD EPYC).", "a search for a step's saddles with the learned potential PET-MAD (69 atoms): 847 s on 16 vCPUs (AMD EPYC).", "rev-vdW-DF2 search for a saddle and its ends in our DFT code, with the learned potential PET-MAD choosing the steps, 2 runs (69 atoms): 391 to 2,097 s each on 16 vCPUs (AMD EPYC, Intel Xeon).", "rev-vdW-DF2 relaxation of a slab in our DFT code (64 atoms): 22 s on 16 vCPUs (AMD EPYC).", "rev-vdW-DF2 single point on a slab in our DFT code, with a search for lower electronic states, 4 runs (64 to 69 atoms): 40 to 566 s each on 16 vCPUs (AMD EPYC, Intel Xeon).", "r²SCAN+rVV10 single point on a slab in our DFT code, with a search for lower electronic states, 2 runs (64 to 69 atoms): 60 to 121 s each on 16 vCPUs (AMD EPYC, Intel Xeon).", "optB88-vdW single point on a slab in our DFT code, with a search for lower electronic states, 2 runs (64 to 69 atoms): 61 to 440 s each on 16 vCPUs (Intel Xeon).", "RPBE single point on a slab in our DFT code, with a search for lower electronic states, 2 runs (64 to 69 atoms): 22 to 171 s each on 16 vCPUs (Intel Xeon).", "searches for saddles and their ends with a learned potential, and not DFT (69 atoms): 21 s on one shared H100.", "rev-vdW-DF2 force constants of an adsorbate by finite differences in our DFT code (69 atoms): 840 s on 16 vCPUs (Intel Xeon)."]}